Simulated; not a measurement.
{"formula": "YbPtSi", "space_group": "Pnma", "property": "Bader charges", "method": {"name": "r²SCAN, with Bader's analysis of the density", "program": "our DFT code", "known_error": "In our tests on over 100 crystals, our DFT code's and VASP's mean charges of an element differed by 0.01 e in the median, and by about 0.3 e at most, in perchlorates, where our DFT code's match a calculation with all the electrons."}, "notes": ["A Bader charge is not an oxidation state: in a salt it's usually smaller, and in an alloy it also counts how the atoms share the space.", "Our own script averages the atoms' charges, and gives any maximum of the density on a bond between two like atoms of a non-metal or metalloid to those atoms.", "Electrons between the atoms, as in an electride, count as an atom's unless the density has a maximum there.", "The values leave out spin–orbit coupling.", "The remaining notes are on the crystal's structure and ground state.", "r²SCAN binds trivalent Yb too weakly, by about 0.6 eV for each Yb atom beyond its usual error, and divalent YbCl₂ by 0.4, in our tests against measurement. It also puts Yb's filled 4f levels too high, which narrows the gap of a compound of divalent Yb or closes it."], "caution": "The crystal's structure or ground state is in some doubt; see the notes after the results.", "structure": {"cell": {"a": 6.995, "b": 4.293, "c": 7.28}, "sites": [["Yb", "4c", 0.0047, 0.25, 0.1968], ["Pt", "4c", 0.3035, 0.25, 0.9107], ["Si", "4c", 0.1833, 0.25, 0.5855]], "relaxed_in": "r²SCAN", "starting_structure": "a calculated one from the Materials Project"}, "values": {"mean_charges_e": {"Yb": 1.48, "Pt": -1.67, "Si": 0.19}, "mean_basin_volumes_Å3": {"Yb": 14.7, "Pt": 24.6, "Si": 15.4}}, "ground_state": {"method": "r²SCAN", "program": "our DFT code", "energy_above_hull_meV_per_atom": 0, "magnetic_order": "none"}, "notes_on_the_results": {"notes": ["The remaining notes are on the crystal's structure and ground state.", "Spin–orbit coupling takes the ground state's density of states at the Fermi level from 0.94 to 1.89 per eV per atom. So large a change may come from a sharp peak, and is then unreliable."]}, "run_times": {"this_property": ["Our DFT code, r²SCAN single point with Bader charges (12 atoms, 432 k-points): 23 s on 16 vCPUs (AMD EPYC)."]}}